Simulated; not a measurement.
{"formula": "CsRbZn2Sb2", "space_group": "P-3m1", "property": "electric field gradients and quadrupole couplings", "method": {"name": "r²SCAN+rVV10", "program": "dft", "known_error": "In our tests on 74 crystals, 83 quadrupole couplings of various elements lay typically 10% from the measured ones, and within 25% four times in five, though small ones can be far off."}, "notes": ["The gradients are for atoms at rest. Vzz is the tensor's principal value of largest size. A coupling is the size of eQVzz/h, for the isotope's tabulated quadrupole moment Q (Stone, IAEA, INDC(NDS)-0833, 2021).", "Spin–orbit coupling is left out, which can move the gradients at and beside Sb. In our tests it moved some heavy elements' by next to nothing, and Bi's in Bi₂Se₃ by over half.", "The remaining notes are on the crystal's structure and ground state.", "Without spin–orbit coupling, a narrow gap in r²SCAN+rVV10 of a compound of Sb, Te, Hg or Tl can be too wide as well as too narrow.", "With spin–orbit coupling a gap in r²SCAN+rVV10 is usually too narrow, so it needn't be nearer the real one than the gap without."], "values": {"sites": {"Cs": {"Vzz_1e21_V_per_m2": -10.1, "asymmetry": 0.0, "isotope": "133Cs", "quadrupole_coupling_size_MHz": 0.836, "highest_NQR_line_MHz": 0.179}, "Rb": {"Vzz_1e21_V_per_m2": -3.0, "asymmetry": 0.0, "isotope": "87Rb", "quadrupole_coupling_size_MHz": 9.67, "highest_NQR_line_MHz": 4.84}, "Zn": {"Vzz_1e21_V_per_m2": 11.3, "asymmetry": 0.0, "isotope": "67Zn", "quadrupole_coupling_size_MHz": 33.3, "highest_NQR_line_MHz": 9.98}, "Sb": {"Vzz_1e21_V_per_m2": -12.1, "asymmetry": 0.0, "Vzz_axis": "along c", "isotope": "121Sb", "quadrupole_coupling_size_MHz": 159, "highest_NQR_line_MHz": 47.7}}}, "structure": {"cell": {"a": 4.535, "c": 11.541}, "sites": [["Cs", "1a", 0, 0, 0], ["Rb", "1b", 0, 0, 0.5], ["Zn", "2d", "1/3", "2/3", 0.2607], ["Sb", "2d", "1/3", "2/3", 0.7407]], "relaxed_in": "r²SCAN+rVV10", "starting_structure": "a calculated one from the Alexandria database"}, "ground_state": {"method": "r²SCAN+rVV10", "program": "dft", "energy_above_hull_meV_per_atom": 0, "magnetic_order": "none"}, "notes_on_the_results": {"notes": ["By Löwdin's projections, Sb's p orbital along the axis of Vzz holds 1.59 electrons, and the two across it 1.43 each on average. These counts move charge from anions to cations, so they compare only between sites with like neighbours, and to about 0.03 electron. In our tests an imbalance of under 0.2 electron followed the gradient poorly."]}, "run_times": {"this_property": ["r²SCAN+rVV10 single point with electric field gradients (6 atoms, 243 k-points): 20 s on 4 vCPUs (Intel Xeon).", "r²SCAN+rVV10 single point (6 atoms, 243 k-points): 21 s on 4 vCPUs (Intel Xeon).", "Together these used 2.7 vCPU-minutes."]}}